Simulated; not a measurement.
{"property": "binding of a point defect to a dislocation", "host": "GaAs", "host_structure": "zinc-blende", "dislocation": "Lomer edge dislocation", "burgers_vector": "1/2⟨110⟩, 4.01 Å long", "line": "⟨110⟩", "glide_plane": "{001}", "core": "As core", "form": "5/7 ring (rings as seen along the line)", "defect": "N in place of As", "series": ["Substitutes for As, and its vacancy, at the Lomer edge dislocation (As core) in GaAs, by defect", "N in place of As at the dislocations of GaAs, by dislocation"], "definition": "The defect's energy in the perfect crystal less that at its best place found at the core, each over the same cell without it, so that a positive value means attraction. The defect is defined by the atoms added and removed, and may take any shape. The main value has the Fermi level 47% of the way up each method's own gap, which is about as near to the middle as the clean cores stay neutral in HSE06, and on each side the charge that HSE06 makes stable there, among those found. The cores' own bands keep their filling.", "cell": "A periodic cell of 560 atoms, 16.0 Å long along the line, has two straight dislocations of opposite sign. Each lies 20 Å from the nearest other, and the cell was strained to cancel its mean stress, except along the line. The two cores are chemically unlike, and can carry opposite charges, which shifts each one's electrostatic potential. One dislocation takes the defect.", "method": "Plane-wave PAW DFT in our DFT code, at 0 K, with no vibrations or spin–orbit coupling. Every run has a cutoff of 330 eV (the middle of its fade, and below the program's default for many elements), with our DFT code's larger frozen core for As, and Gaussian smearing of 0.01 eV. r²SCAN relaxed the structures, at its own lattice. The values in HSE06 and a dielectric-dependent r²SCAN hybrid (8.6% exact exchange, which is 1/ε∞ in r²SCAN) are single points on those. Each supercell's energy follows our DFT code's search for lower electronic states, magnetic ones included. The reference is a perfect supercell of 576 atoms with the same length along the line. Forces are under 0.02 eV/Å, at the k-point (¼, ¼, ¼). Charged cells have Kumagai and Oba's correction, with r²SCAN's static permittivity (a mean of 13.7), and the two cells are aligned by the potential at the atoms farthest from the cores. A charge counts only where our own test finds its carriers bound to the defect, and not spread through the cell or along a core. A carrier that only a hybrid's own relaxation would trap is missed.", "search": "At the core the learned potential PET-MAD made 56 relaxations, from unlike sites and from random leaps. At each charge of the main search another learned potential relaxed 36 starts. DFT relaxed 11 structures: the lowest of those and some sites picked for their strain or bonding, and at other charges its own lowest and some with a bond opened. The perfect crystal was searched likewise, with 5 in DFT.", "known_errors": "This kind of calculation missed its small check against measurements. In Si, r²SCAN binds neutral O 44% and neutral B 90% more strongly than measured, and neutral Au 53% more weakly, though measurements average over sites. A weaker check of sites, mostly against images of nitride alloys, passed with 9 of 10: in eight cases in GaN, AlN and diamond (four from one experiment) r²SCAN puts the solute on the observed side of the core, as its size alone would, and in GaN it picks the dislocation that gathers more Al, but not the one that gathers more Mg. Binding energies in other hosts, and the charge levels, are unchecked. In 15 repeats, a cell with 1.8 times the atoms changed r²SCAN's binding by 0.025 eV (3%) on average, and by up to 0.08 eV (20%) for a charged dopant in GaAs. In 5, a longer line changed it by 0.016 eV (1%) on average. In 29 random cases, two searches from different seeds, one twice as wide and neither with exchanges of atoms, gave main values within 0.05 eV in 25. For a vacancy and an interstitial in SiC they differed by 0.6 and 0.7 eV (19 and 66%). In 6 cases the energy at some charge differed by over 0.1 eV, so the other charges and the levels are less sure. On 67 bindings in 14 semiconductors, r²SCAN in VASP differed by 0.024 eV (2%) on average, and at most by 0.18 eV (43%), for Cu in InP. That leaves out five in which VASP ended in another spin state, and those in which it gave no value. In 58 tests of r²SCAN, PBEsol and RPBE on small cells, these settings gave forces within 0.5% of those at 600 eV with the default cores.", "doubts": ["Some of these results are doubtful; see the notes after them."], "charge": {"at_the_core": 0, "in_the_perfect_crystal": 0}, "binding_energy_eV": {"r²SCAN": 1.75, "HSE06": 1.8, "dielectric-dependent r²SCAN hybrid": 1.82}, "agreement": "All find attraction. They span 0.07 eV, or 4% of their mean size.", "by_charge": {"+2": {"r²SCAN at the core": "leaves holes in a band", "r²SCAN in the perfect crystal": "leaves holes in a band"}, "0": {"r²SCAN at the core": "4 Ga at 1.97–2.01 Å, 0.0 μB", "r²SCAN in the perfect crystal": "4 Ga at 2.07 Å, 0.0 μB", "binding_eV": {"r²SCAN": 1.75, "HSE06": 1.8}}, "−1": {"r²SCAN at the core": "not calculated", "r²SCAN in the perfect crystal": "4 Ga at 2.06 Å, 1.0 μB, and metastable, as freeing carriers to a band gains 0.38 eV"}, "−2": {"r²SCAN at the core": "leaves electrons in a band", "r²SCAN in the perfect crystal": "4 Ga at 2.05 Å, 0.0 μB, and metastable, as freeing carriers to a band gains 0.89 eV"}}, "charge_levels": {"about": "Transitions between the charges that count, in eV above the perfect crystal's valence edge, so with no shallow, hydrogen-like ones. HSE06 has only the charges that r²SCAN makes stable in or near its gap, at the core or in the crystal. The core's are given only within the window in which the clean core stays neutral, as judged by the clean array's bands and by opening a bond to trap two carriers.", "r²SCAN": {"crystal's_gap": 0.96, "in_the_perfect_crystal": "none found", "window": [0.24, 0.37], "at_the_core": "none found", "binding_eV_with_the_Fermi_level_at_the_window's_ends": [1.75, 1.75]}, "HSE06": {"crystal's_gap": 1.36, "in_the_perfect_crystal": "none found", "window": [0.28, 0.69], "at_the_core": "none found", "binding_eV_with_the_Fermi_level_at_the_window's_ends": [1.8, 1.8]}}, "by_place": {"about": "r²SCAN's binding at each unlike place that it relaxed, with the charge 0 there and in the perfect crystal. ", "columns": ["x from the core's middle (Å)", "y", "the clean site's volume (% over the crystal's)", "nearest atoms", "binding (eV)"], "rows": [[0.0, 4.3, -10.4, "4 Ga at 1.97–2.01 Å", 1.75], [3.7, 4.0, -6.6, "4 Ga at 1.99–2.05 Å", 0.93], [-10.1, -7.8, -0.1, "4 Ga at 2.04–2.08 Å", 0.04, "between the dislocations"], [3.0, -1.6, 11.9, "3 Ga at 1.91–1.93 Å", -0.23], [1.2, 1.5, 4.2, "3 Ga + 1 As at 2.06–2.11 Å", -0.27]]}, "structures_in_r²SCAN": {"about": "Of the main states. Atoms are given in Å from the guest, with z along the line, and at the core y normal to {001}. The crystal's nearest neighbours are 2.45 Å apart. A Löwdin charge depends on its basis, and suits only a comparison of the two places.", "clean_core": {"period_ang": 4.01, "in_8.02_ang_of_line": {"rings_of_3_4_5_or_7_atoms": {"5": 4, "7": 4}, "atoms_without_their_four_usual_neighbours": {"As bonded to 1 As and 3 Ga": 4}}, "shortest_and_longest_bonds_ang": {"Ga–As": [2.36, 2.66], "As–As": [2.49, 2.49]}, "least_and_greatest_bond_angle_deg": [93, 127]}, "at_the_core": {"ang_from_the_core's_middle": 4.3, "side": "the extra half-plane's (compressed)", "clean_site's_Voronoi_volume_percent_over_the_crystal's": -10.4, "clean_site's_neighbours": {"Ga": 4}, "electron's_potential_energy_at_the_clean_site_over_the_far_atoms'_eV": 0.07, "nearest_atoms": "4 Ga at 1.97–2.01 Å", "ang_off_its_site": 0.09, "host_atoms_that_moved_over_0.3_bonds": 0, "Lowdin_charge_e": -0.75, "moment_added_to_the_cell_muB": 0.0, "atoms": ["N 0.00 0.00 0.00", "Ga -1.52 -1.25 0.00", "Ga 1.52 -1.25 0.00", "Ga 0.00 1.14 -1.65", "Ga 0.00 1.14 1.65", "As -1.24 -2.76 -1.96", "As 1.23 -2.76 1.96", "As -1.24 -2.76 1.96", "As 1.23 -2.76 -1.96", "As 3.68 -0.22 0.00", "As -3.68 -0.22 0.00", "As -1.94 2.55 -1.94", "As 1.94 2.55 1.94", "As 1.94 2.55 -1.94", "As -1.94 2.55 1.94", "As 0.00 0.11 3.89", "As 0.00 0.11 -3.89"]}, "in_the_perfect_crystal": {"nearest_atoms": "4 Ga at 2.07 Å", "ang_off_its_site": 0.0, "host_atoms_that_moved_over_0.3_bonds": 0, "Lowdin_charge_e": -0.71, "moment_added_to_the_cell_muB": 0.0, "relaxation_volume_from_the_cell's_pressure_ang3": -29.3, "atoms": ["N 0.00 0.00 0.00", "Ga 0.00 -2.07 0.00", "Ga 1.95 0.69 0.00", "Ga -0.97 0.69 1.69", "Ga -0.97 0.69 -1.69", "As 3.37 0.00 -1.95", "As 3.37 0.00 1.95", "As 1.12 -3.17 1.95", "As 1.12 -3.17 -1.95", "As -1.12 3.18 -1.95", "As -1.12 3.18 1.95", "As 2.25 3.18 0.00", "As -3.37 0.00 1.95", "As -3.37 0.00 -1.95", "As -2.25 -3.18 0.00", "As 0.00 0.00 3.91", "As 0.00 0.00 -3.91"]}}, "notes_on_the_results": {"doubts": ["In r²SCAN the clean cell would itself take up charge at that Fermi level, so the neutral line isn't the true reference there.", "So whatever happens over about 5 Å from a core may owe more to the cell than to a lone dislocation."]}, "run_times": ["r²SCAN relaxation of the host alone in the dipole's cell, with a search for lower electronic states, in our DFT code (560 atoms): 49 s on one H200.", "a search of a defect's sites and shapes, with the learned potential PET-MAD, 2 runs (560 to 576 atoms): 130 to 168 s each on 16 vCPUs (Intel Xeon).", "r²SCAN relaxation of the defect in the dipole's cell, with a search for lower electronic states, in our DFT code, 10 runs (560 atoms): 48 to 73 s each on one H200.", "r²SCAN relaxation of the defect in the dipole's cell, with a search for lower electronic states, in our DFT code (560 atoms): 51 s on one H100.", "relaxations with a learned potential, and not DFT, 7 runs (560 to 576 atoms): 4 to 13 s each on one shared H100.", "HSE06 single point of the defect in the dipole's cell, with a search for lower electronic states, in our DFT code (560 atoms): 87 s on one H200.", "HSE06 single point of the host alone in the dipole's cell, with a search for lower electronic states, in our DFT code (560 atoms): 83 s on one H200.", "r²SCAN relaxation of carriers that the clean core traps, in the dipole's cell, with a search for lower electronic states, in our DFT code (560 atoms): 52 s on one H100.", "r²SCAN relaxation of carriers that the clean core traps, in the dipole's cell, with a search for lower electronic states, in our DFT code (560 atoms): 59 s on one H200.", "dielectric-dependent r²SCAN hybrid single point of the defect in the dipole's cell, with a search for lower electronic states, in our DFT code (560 atoms): 123 s on one H200.", "dielectric-dependent r²SCAN hybrid single point of the host alone in the dipole's cell, with a search for lower electronic states, in our DFT code (560 atoms): 116 s on one H200.", "r²SCAN relaxation of the host alone in the perfect supercell, with a search for lower electronic states, in our DFT code (576 atoms): 41 s on one H100.", "r²SCAN relaxation of the defect in the perfect supercell, with a search for lower electronic states, in our DFT code, 3 runs (576 atoms): 45 to 53 s each on one H200.", "r²SCAN relaxation of the defect in the perfect supercell, with a search for lower electronic states, in our DFT code, 2 runs (576 atoms): 63 to 72 s each on one H100.", "HSE06 single point of the defect in the perfect supercell, with a search for lower electronic states, in our DFT code, 2 runs (576 atoms): 105 to 127 s each on one H200.", "HSE06 single point of the host alone in the perfect supercell, with a search for lower electronic states, in our DFT code (576 atoms): 87 s on one H200.", "dielectric-dependent r²SCAN hybrid single point of the defect in the perfect supercell, with a search for lower electronic states, in our DFT code (576 atoms): 127 s on one H100.", "dielectric-dependent r²SCAN hybrid single point of the host alone in the perfect supercell, with a search for lower electronic states, in our DFT code (576 atoms): 114 s on one H200."]}